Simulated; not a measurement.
{"formula": "CaIn4Ga2", "space_group": "Cmmm", "property": "plasma frequency and Fermi velocity", "method": {"name": "r²SCAN", "program": "The DFT code and BoltzTraP2 26.3.1", "known_error": "In our tests on 28 metals, its plasma frequencies missed the measured ones by 13% in the median and were mostly too high, most of all in the magnets Fe and FeSn, at 1.7 and 2.6 times the measured."}, "notes": ["BoltzTraP2 interpolated the bands from 1398 irreducible k-points. The sums over the Fermi surface are at 300 K, without spin–orbit coupling. The plasma frequency is Drude's, unscreened. All electrons are taken to have one mean free path λ, which isn't calculated. Correlations that make electrons heavier are left out."], "structure": {"cell": {"a": 4.707, "b": 16.598, "c": 4.423}, "sites": [["Ca", "2a", 0, 0, 0], ["In", "4i", 0, 0.3176, 0], ["In", "4j", 0, 0.1725, 0.5], ["Ga", "4j", 0, 0.4265, 0.5]], "relaxed_in": "r²SCAN", "starting_structure": "a calculated one from the Alexandria database"}, "values": {"plasma_frequency_eV": 5.81, "rms_fermi_velocity_1e5_m_per_s": 8.35, "resistivity_times_mean_free_path_1e-16_ohm_m2": 13.2, "lowest_plasma_frequency_eV": 5.58, "highest_plasma_frequency_eV": 6.1, "resistivity_times_mean_free_path_along_best_axis_1e-16_ohm_m2": 12.1, "resistivity_times_mean_free_path_along_worst_axis_1e-16_ohm_m2": 14.7}, "ground_state": {"method": "r²SCAN", "program": "dft", "energy_above_hull_meV_per_atom": 99, "magnetic_order": "none"}, "notes_on_the_results": {"notes": ["The plasma frequency is 6.10 eV along c, 5.73 along b and 5.58 along a, with a root mean square of 5.81. On their own k-mesh, these sums have 0.46 states per eV and atom at the Fermi level.", "The resistivity times λ is 12.1 × 10⁻¹⁶ Ω m² along c, 13.0 along b and 14.7 along a, with a harmonic mean of 13.2."]}, "run_times": {"this_property": ["r²SCAN single point with band energies (7 atoms, 280 k-points, bands at 88 k-points): 19 s on 4 vCPUs (Intel Xeon).", "r²SCAN single point with band energies, 6 runs (7 atoms, 280 k-points): from 8 s (bands at 204 k-points) to 29 s (bands at 1,398 k-points) on 16 vCPUs (Intel Xeon), summing to 91 s.", "BoltzTraP2, band interpolation and Boltzmann transport, 4 runs (7 atoms): from 6 s (5 bands, 88 irreducible k-points) to 17 s (6 bands, 1,398 irreducible k-points) on 4 vCPUs (AMD EPYC), summing to 41 s.", "Together these used 28 vCPU-minutes."]}}